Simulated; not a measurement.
{"formula": "Cs2CdSnO4", "space_group": "I-4", "property": "Bader charges", "method": {"name": "r²SCAN, with Bader's analysis of the density", "program": "our DFT code", "known_error": "In our tests on over 100 crystals, our DFT code's and VASP's mean charges of an element differed by 0.01 e in the median, and by about 0.3 e at most, in perchlorates, where our DFT code's match a calculation with all the electrons."}, "notes": ["A Bader charge is not an oxidation state: in a salt it's usually smaller, and in an alloy it also counts how the atoms share the space.", "Our own script averages the atoms' charges, and gives any maximum of the density on a bond between two like atoms of a non-metal or metalloid to those atoms.", "The values leave out spin–orbit coupling.", "The remaining notes are on the crystal's structure and ground state.", "The gap of an oxide of Zn, Cd, In or tetravalent Sn in r²SCAN is often half the real one."], "values": {"mean_charges_e": {"Cs": 0.84, "Cd": 1.24, "Sn": 2.32, "O": -1.31}, "mean_basin_volumes_Å3": {"Cs": 33.1, "Cd": 18.1, "Sn": 14.0, "O": 17.8}}, "structure": {"cell": {"a": 6.394, "c": 8.29}, "sites": [["Cs", "2a", 0, 0, 0], ["Cs", "2c", 0, 0.5, 0.25], ["Cd", "2b", 0, 0, 0.5], ["Sn", "2d", 0, 0.5, 0.75], ["O", "8g", 0.1275, 0.2726, 0.6245]], "relaxed_in": "r²SCAN", "starting_structure": "a calculated one, made by putting other elements into a structure from the Materials Project or the Crystallography Open Database and relaxing it with the learned potential PET-OMat"}, "ground_state": {"method": "r²SCAN", "program": "our DFT code", "energy_above_hull_meV_per_atom": 49, "magnetic_order": "none"}, "run_times": {"this_property": ["Our DFT code, r²SCAN single point with Bader charges (8 atoms, 6×6×6 k-mesh): 26 s on 4 vCPUs (Intel Xeon)."]}}